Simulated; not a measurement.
{"fragment": "BN(C(CH3)(NCH3))(CH3)", "formula": "BC4H9N2", "face": "Ir(111)", "about": "Part of a network of reactions for the thermal atomic layer deposition of Ir on itself. The slab was cut from the crystal at rev-vdW-DF2's lattice (a = 3.859 Å), and is 11.1 Å thick, with its lowest 67% of atoms held. In rev-vdW-DF2's tests of this slab with Cl, CO and an adatom, a finer k-mesh than the energies' moved an energy of adsorption by up to 0.02 eV (1.0%), a wider cell (where the site was the same) by 0.05 eV (2.3%), and more held layers by 0.06 eV (2.9%), where the percentages are of those energies' mean size.", "method": "Plane-wave PAW DFT. rev-vdW-DF2 made the structures and vibrations, from starts that learned potentials proposed, and r²SCAN+rVV10, optB88-vdW and RPBE are single points on those structures. optB88-vdW is close kin to rev-vdW-DF2, so their agreement shows little, and RPBE has no dispersion, so it binds large fragments too weakly. A star marks what is adsorbed. Each fragment is alone in its cell on a clean face, where a film that grows is crowded and rough. Energies are electronic, with no zero-point energy unless they say so. The slab is Ir96, with its lowest 64 atoms held, in a cell of 1.03 nm² by 30 Å, with a dipole correction. Its k-mesh is 2×2 shifted for structures and 3×3 shifted for energies, which are extrapolated from a Gaussian smearing of 0.2 eV. Each energy had a search for lower electronic states. rev-vdW-DF2's also tested for a magnet, and the other methods have spin only where it found one. Free molecules and solids were relaxed in rev-vdW-DF2 too, in cells and meshes of their own, and each method has one cutoff for them and the slab. Atoms count as bonded within 1.22 times the sum of their covalent radii plus 0.1 Å, and hollows of different stacking aren't told apart. Wavenumbers are with the slab held still, so by the reduced mass the stretch of a bond to one of its atoms is too low, by up to about half where that atom is much the lighter.", "search": "The learned potential PET-MAD relaxed 112 starts, which were made by docking it at random sites. It then tried 96 changes to the lowest. Another learned potential relaxed 144 more starts. DFT relaxed 3 of the proposed structures.", "known_errors": ["Against 9 binding energies of H, O and small molecules on Ru, Rh and Ir, derived from measurements, the mean absolute error was 0.33 eV (29% of the mean size) in rev-vdW-DF2, 0.49 (43%) in r²SCAN+rVV10, 0.33 (29%) in optB88-vdW and 0.29 (25%) in RPBE. In rev-vdW-DF2, all of them were too strong. RPBE's error is mostly that of NH₃ and two alkanes, which it binds too weakly or not at all. In rev-vdW-DF2, 7 differences between them of over 0.2 eV (0.61 on average) were 25% off, and 100% had the right sign. So rev-vdW-DF2 missed our pass mark (0.2 eV and 25%, with differences under 50% off and 85% right in sign). Trends between faces are barely tested. No measured case had a halogen, a precursor or a large ligand, or was on Mo or a compound.", "A random 75 early fragments were searched again, about three times as hard and from another seed. In rev-vdW-DF2 that found a state over 0.1 eV lower (3% of a mean formation energy) in 6 of them, by at most 0.8 eV. The larger ones among them had had about 50 to 65 starts on PET-MAD, where later ones have 112."], "first_starts_that_became_something_else_on_PET-MAD": {"cyclo[BN(CH3)C(CH3)N(CH3)]*": 1}, "formation_energy_eV": {"reaction": "BH3(g) + 2 NH3(g) + 4 CH4(g) → BN(C(CH3)(NCH3))(CH3)* + 8 H2(g)", "rev-vdW-DF2": 0.34, "r²SCAN+rVV10": 0.59, "optB88-vdW": 0.39, "RPBE": 2.64, "range": "2.30 eV, 232% of their mean size (0.25 eV without RPBE)", "signs": "agree"}, "in_rev-vdW-DF2": {"bonded": "B to 3 Ir; N to 1 Ir", "bonds_to_the_slab_Å": {"B1–Ir(s)": [2.06, 2.06, 2.15], "N12–Ir(s)": [2.1]}, "own_bonds_Å": {"B1–N2": 1.46, "N2–C3": 1.46, "N2–C7": 1.35, "C7–C8": 1.5, "C7–N12": 1.32, "N12–C13": 1.45}, "bader_charge_e": 0.47, "bader_charges_e": {"B1": 0.98, "N2": -1.44, "C3": 0.34, "C7": 1.03, "C8": 0.03, "N12": -1.06, "C13": 0.33}, "work_function_eV": {"clean": 5.75, "with_it": 3.8}, "d_band_centre_of_the_bonded_atoms_when_clean_eV": -2.13, "largest_move_of_a_slab_atom_Å": 0.34, "wavenumbers_cm-1": "43 59 96 108 164 176 212 230 241 258 303 349 401 467 487 573 574 606 787 952 1010 1026 1065 1071 1100 1107 1164 1269 1355 1364 1381 1399 1401 1428 1433 1450 1452 1470 1530 2834 2866 2935 2962 2999 3016 3020 3021 3075", "poses_and_their_eV_above_it_on_the_structures_mesh": [["B to 3 Ir; N to 1 Ir", 0.0], ["B to 3 Ir; N to 1 Ir", 0.11], ["B to 3 Ir; N to 1 Ir", 0.15]], "structure_Å": "B1 0.00 0.00 1.37; N2 -0.01 0.07 2.83; C3 0.00 -1.14 3.66; H4 -0.91 -1.20 4.27; H5 0.02 -2.00 2.98; H6 0.89 -1.18 4.29; C7 -0.03 1.33 3.30; C8 -0.04 1.58 4.79; H9 -0.93 2.15 5.08; H10 -0.05 0.63 5.34; H11 0.85 2.15 5.10; N12 -0.03 2.30 2.40; C13 -0.04 3.68 2.85; H14 -0.93 4.21 2.44; H15 -0.05 3.77 3.94; H16 0.85 4.22 2.46; Ir(s) -1.45 -0.58 0.03; Ir(s) 1.44 -0.60 0.03; Ir(s) -0.02 1.89 0.34"}, "run_times": ["a search for a fragment's poses with the learned potential PET-MAD (112 atoms): 775 s on 16 vCPUs (AMD EPYC).", "relaxations with a learned potential, and not DFT (112 atoms): 19 s on one shared H100.", "rev-vdW-DF2 relaxation of a slab, 4 runs (96 to 112 atoms): 58 to 328 s each on 16 vCPUs (AMD EPYC, Intel Xeon).", "rev-vdW-DF2 single point on a slab, with a search for lower electronic states, 3 runs (96 to 112 atoms): 37 to 736 s each on 16 vCPUs (AMD EPYC, Intel Xeon).", "r²SCAN+rVV10 single point on a slab, with a search for lower electronic states, 2 runs (96 to 112 atoms): 276 to 728 s each on 16 vCPUs (AMD EPYC, Intel Xeon).", "optB88-vdW single point on a slab, with a search for lower electronic states, 2 runs (96 to 112 atoms): 70 to 400 s each on 16 vCPUs (AMD EPYC).", "RPBE single point on a slab, with a search for lower electronic states, 2 runs (96 to 112 atoms): 52 to 93 s each on 16 vCPUs (AMD EPYC, Intel Xeon).", "rev-vdW-DF2 force constants of an adsorbate by finite differences in the DFT code, 3 runs (112 atoms): 1,077 to 1,436 s each on 16 vCPUs (Intel Xeon)."]}